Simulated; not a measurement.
{"formula": "Li4AmAs2", "space_group": "R-3m", "property": "relaxed structure and formation energy", "method": {"name": "r²SCAN", "program": "dft", "known_error": "On compounds of Pa to Cm in our tests, with or without rVV10, it missed over 50 measured formation enthalpies by 0.07 to 0.08 eV per atom and 147 volumes by 2.2% on average."}, "notes": ["DFT took every step of the relaxation. No distortion of lower symmetry was looked for, except any that an order of spins or orbitals brings, so the crystal may be unstable against one.", "The values with spin–orbit coupling rest on a further run, with no atom moved and the spins started along c. All the others leave it out. With Pa to Cm we haven't tested the coupling's effect on the formation energy against measurement, and it can differ much between functionals and between programs.", "The hull is built from a list of measured and predicted phases of these elements, in the same method. Most of those were relaxed by a learned potential and then loosely by DFT, which in a few left the potential's cell as it was.", "In our tests the cohesive energies of Th to Cm missed by up to 1 eV per atom.", "The density takes Am's mass number as 243.", "The states at the Fermi level are averaged over about 0.1 eV.", "A label such as Li1 counts that element's sites, in the structure's order.", "Our list of phases has no other structure of this formula, so none was compared.", "Nearly all the compounds of Am from which the hull is built are copies of like elements' compounds, so a missing competing phase is likelier than usual.", "A partly filled 5f shell has several states in r²SCAN, and a calculation can end in one that is up to 0.1 eV per atom above the lowest, with another gap and another ranking of the magnetic orders. In our tests, r²SCAN's volumes for metals with moments on americium ran from 4 to 15% too large. In our tests against measurement, r²SCAN bound trivalent americium too weakly, by about 0.8 eV for each Am atom, and tetravalent by 0.4. So it can make americium divalent where it really isn't.", "The moments on americium are the spins alone, without the orbital moment. In trivalent americium, the usual kind, the orbital moment cancels the spin, so americium may really have no moment.", "Americium has no stable isotope, so this crystal is radioactive.", "r²SCAN can give a metal moments that are too large, or that the real one lacks, and can choose the wrong order."], "values": {"formation_energy_eV_per_atom": -0.931, "energy_above_hull_meV_per_atom": 8, "cohesive_energy_eV_per_atom": 2.98, "band_gap_eV": 0.0, "states_at_fermi_level_per_eV_per_atom": 0.17, "unenhanced_sommerfeld_coefficient_mJ_per_K2_per_mol_of_atoms": 0.4, "density_g_per_cm3": 5.46, "volume_Å3_per_atom": 18.29, "magnetic_order": "ferromagnetic", "kind_of_order_is_decided_in_this_method": true, "net_moment_μB_per_formula_unit": 7.0, "formation_energy_with_spin_orbit_eV_per_atom": -0.923, "band_gap_with_spin_orbit_eV": 0.0, "states_at_fermi_level_with_spin_orbit_per_eV_per_atom": 0.38, "dimensions_of_bonding": 3, "is_polar": false, "nearest_neighbours_Å": {"Li–As": 2.52, "Am–As": 3.19}, "neighbours": {"Li1": "4 As (1 at 2.63 and 3 at 2.81 Å), 6 Li (3 at 2.72 and 3 at 2.85 Å) and 1 Am at 3.24 Å [LiAs₄ tetrahedron, angles 101 to 117°]", "Li2": "3 As at 2.52 Å, 3 Li at 2.72 Å and 3 Am at 3.33 Å", "Am": "6 As at 3.19 Å and 8 Li (2 at 3.24 and 6 at 3.33 Å) [AmAs₆ octahedron, angles 86 to 94°]", "As": "7 Li (3 at 2.52, 1 at 2.63 and 3 at 2.81 Å) and 3 Am at 3.19 Å"}, "lowest_mixture_of_other_formulas": [{"formula": "Li3As", "space_group": "P6_3/mmc", "share_of_atoms": 0.571, "formation_energy_eV_per_atom": -0.823, "structure_is_from": "the Materials Project"}, {"formula": "LiAmAs", "space_group": "Pnma", "share_of_atoms": 0.429, "formation_energy_eV_per_atom": -1.096, "structure_is_by_analogy": true}], "energy_above_that_mixture_meV_per_atom": 8}, "structure": {"cell": {"a": 4.343, "c": 23.509}, "sites": [["Li", "6c", 0, 0, 0.1377], ["Li", "6c", 0, 0, 0.4266], ["Am", "3a", 0, 0, 0], ["As", "6c", 0, 0, 0.2497]], "relaxed_in": "r²SCAN", "before_relaxation": {"source": "a guess, made by putting other elements into another crystal's structure, with its cell estimated from like compounds, by learned potentials and a fit to DFT's volumes", "space_group": "R-3m", "cell": {"a": 4.312, "c": 23.726}, "sites": [["Li", "6c", 0, 0, 0.139], ["Li", "6c", 0, 0, 0.4281], ["Am", "3a", 0, 0, 0], ["As", "6c", 0, 0, 0.2515]]}}, "notes_on_the_results": {"notes": ["Through its 4 As, Li1 shares a face with 1 Am, edges with 6 Li, and corners with 12 Li (Li–As–Li 85 to 148°) and 9 Am. Through its 3 As, Li2 shares edges with 3 Li and 3 Am, and corners with 12 Li (Li–As–Li 85 to 148°) and 3 Am. Through its 6 As, Am shares faces with 2 Li, edges with 6 Li and 6 Am, and corners with 24 Li.", "The formation energy is relative to bcc Li, distorted double hcp Am (antiferromagnetic in r²SCAN, unlike the real metal) and black As (not its usual form).", "The relaxed crystal is itself among the listed phases, one built by analogy with a form of Li₄NdAs₂.", "It has no gap, as the valence and conduction bands overlap, by at least 0.42 eV. DFT can miss strong correlation in the 5f bands of americium, so the real states at the Fermi level may be quite different.", "With spin–orbit coupling it has no gap, as the valence and conduction bands, of both spins together, overlap by at least 0.31 eV. Without it there is none, as they overlap by at least 0.42 eV. The two overlaps come from different k-points, so a change in them needn't all be the coupling's."]}, "run_times": {"relaxation_and_ground_state": ["r²SCAN single point, 2 runs (7 atoms, spin-polarised): 10 s (81 k-points) and 22 s (392 k-points, light settings) on 4 vCPUs (Intel Xeon).", "r²SCAN single point, 7 runs (spin-polarised): from 8 s (14 atoms, 196 k-points, light settings) to 2.0 min (28 atoms, 400 k-points, light settings) on 16 vCPUs (Intel Xeon), summing to 3.9 min.", "r²SCAN relaxation (7 atoms, 338 k-points, spin-polarised, 6 steps): 35 s on 16 vCPUs (Intel Xeon).", "r²SCAN single point with band energies, 5 runs (7 atoms, 864 k-points, spin-polarised): from 18 s (bands at 15 k-points) to 50 s (bands at 612 k-points) on 16 vCPUs (Intel Xeon), summing to 2.5 min.", "r²SCAN single point with density of states (7 atoms, 196 k-points, 1,568-point k-mesh for the density of states, spin-polarised): 15 s on 16 vCPUs (Intel Xeon).", "r²SCAN+SOC single point with density of states (7 atoms, 196 k-points, 1,568-point k-mesh for the density of states): 55 s on 16 vCPUs (Intel Xeon).", "r²SCAN+SOC single point with band energies (7 atoms, 196 k-points, bands at 13 k-points): 41 s on 16 vCPUs (Intel Xeon).", "Together these used 2.4 vCPU-hours."]}}